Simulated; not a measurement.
{"formula": "CaTiO3", "space_group": "Cmcm", "property": "quasiparticle band gap", "method": {"name": "G₀W₀ from r²SCAN with the DFT code's correction for the incomplete basis, without phonons or spin–orbit coupling", "program": "The DFT code, with the basis correction from", "known_error": "In our tests on 28 compounds of Ti, V or Cr, G₀W₀ from r²SCAN with the basis correction and the self-energy's diagonal alone missed 9 measured band gaps by 0.3 eV on average (by 6% in the median) and by 0.9 at worst, and was too wide in 7 and too narrow in 2. It lay from 0.27 eV below to 2.61 eV above the 19 measured optical gaps, which excitons can lower, and differed from them by 32% in the median. Spin–orbit coupling was included in 24 of those tests."}, "notes": ["Excitons absorb light below this gap: by some tens of meV in a covalent semiconductor, by up to several tenths of an eV in an oxide, and by 1 to 4 eV where molecular ions or separate groups, such as NO₂⁻ or VO₄³⁻, hold them.", "Coordinates of k are in the reciprocal axes of the conventional cell.", "The remaining notes are on the crystal's structure and ground state.", "A real form can lie above another if it is made at high pressure or temperature. DFT can also misrank two forms, as r²SCAN puts rutile above anatase, and hcp Co above bcc."], "values": {"band_gap_eV": 3.79, "gap_type": "direct, or nearly so", "valence_top_at": "Γ", "conduction_bottom_at": "Γ", "least_direct_gap_eV": 3.79, "numerical_error_eV": 0.25, "quasiparticle_weight_at_valence_top": 0.74, "quasiparticle_weight_at_conduction_bottom": 0.75, "gap_between_the_same_states_in_r²SCAN_eV": 2.58, "gap_between_the_same_states_with_bare_exchange_eV": 14.6}, "measured": ["Measured on CaTiO3 (Pnma): band gap 3.5 eV (approximate value).", "Measured on CaTiO3 (orthorhombic perovskite, Pnma): band gap 3.46 eV.", "Measured on CaTiO3 (Pnma): band gap 3.4 eV (n-type).", "Measured on CaTiO3 (orthorhombic perovskite, Pnma): smallest direct gap 3.5 eV (Gamma-Gamma, approximate)."], "structure": {"cell": {"a": 7.599, "b": 7.675, "c": 7.668}, "sites": [["Ca", "4c", 0, 0.0097, 0.25], ["Ca", "4c", 0, 0.5148, 0.25], ["Ti", "8d", 0.25, 0.25, 0], ["O", "8e", 0.2052, 0, 0], ["O", "8f", 0, 0.2919, 0.0438], ["O", "8g", 0.2048, 0.745, 0.25]], "relaxed_in": "r²SCAN", "starting_structure": "a calculated one from the Materials Project"}, "ground_state": {"method": "r²SCAN", "program": "dft", "energy_above_hull_meV_per_atom": 12, "band_gap_eV": 2.56, "magnetic_order": "none"}, "notes_on_the_results": {"notes": ["Other k-points, in another valley or along a flat band, lie so near an edge in energy that whether the gap is direct is too close to tell. Taken at face value, the valence band is about as high at a point near k = (0.33, 0, 0) as at Γ, and the conduction band is 0.03 eV higher at a point near k = (0.33, 0, 0) than at Γ.", "On 32 k-points, with the screening and the empty bands cut off at 100 eV, G₀W₀'s gap is an unconverged 3.81 eV between the final edge states. Extrapolating the mesh, from 16 and 32 points, changes that by +0.02 eV. The DFT code's own correction for the incomplete basis, taken from two further runs on that finer mesh, one without it and one with it and with the program's own choice of bands and screening cutoff, changes it by −0.03 eV. The numerical error is about ±0.25 eV, mostly from the basis. The basis's share of that error isn't measured for this crystal, but is taken as 40% of the correction, and at least 0.25 eV.", "The compact d levels of Ti converge very slowly with the basis in GW, so where they form a band edge, the gap rests on the DFT code's correction for that basis, and may be off by a few tenths of an eV. Its accuracy isn't established for Ti, where the error may be larger.", "As is usual, this G₀W₀ takes only the self-energy's diagonal, and linearises the quasiparticle equation. The weights Z are from the runs without the basis correction.", "The DFT code gives the quasiparticle levels and their correction for the basis, and our own scripts extrapolate them in k-points and interpolate them onto a denser mesh of k-points.", "The remaining notes are on the crystal's structure and ground state.", "The crystal lies 12 meV per atom above another structure of this formula, a measured one (COD 1567488) in space group Pnma."]}, "run_times": {"this_property": ["G₀W₀@r²SCAN quasiparticle energies with their ground state (20 atoms, 16 k-points, 588 bands, 100 eV screening cutoff): 55 s on 4 vCPUs (AMD EPYC).", "G₀W₀@r²SCAN quasiparticle energies with their ground state (20 atoms, 32 k-points, 588 bands, 100 eV screening cutoff): 30 s on 16 vCPUs (AMD EPYC).", "G₀W₀@r²SCAN quasiparticle energies without the basis correction, with their ground state (20 atoms, 32 k-points, 588 bands, 100 eV screening cutoff): 2.1 min on 4 vCPUs (Intel Xeon).", "G₀W₀@r²SCAN quasiparticle energies with the basis correction, with their ground state (20 atoms, 32 k-points, 421 bands, 100 eV screening cutoff): 1.9 min on 4 vCPUs (Intel Xeon).", "Together these used 28 vCPU-minutes."]}}